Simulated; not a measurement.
{"formula": "Ba3Au2Al9", "space_group": "Immm", "property": "relaxed structure and formation energy", "method": {"name": "r²SCAN", "program": "our DFT code", "known_error": "On alloys and other crystals with few anions or none in our tests, it missed measured formation enthalpies by 0.05 eV per atom and volumes by 1.5% on average. Its competing phases and elements may have used any of our builds. Put on one zero, their energies agreed within 0.13 meV per atom in nine of ten, but about one magnetic run in fifty ended in another state."}, "notes": ["The values with spin–orbit coupling rest on a further run, with no atom moved. All the others leave it out. In our tests on six compounds, our DFT code and VASP differed by 0.01 eV per atom on average in the coupling's effect on the formation energy.", "The hull is built from a list of measured and predicted phases of these elements, in the same method. Most of those were relaxed by a learned potential and then loosely by DFT, which in a few left the potential's cell as it was.", "In our tests the cohesive energies of 22 transition metals missed by 0.4 eV per atom on average, and a compound carries its elements' errors in proportion.", "The states at the Fermi level are averaged over about 0.1 eV.", "A label such as Ba1 counts that element's sites, in the structure's order.", "The formation energy is relative to bcc Ba, fcc Au and fcc Al.", "Our list of phases has no other structure of this formula, so none was compared."], "caution": "Some of these results are doubtful; see the notes after them.", "structure": {"cell": {"a": 4.413, "b": 12.008, "c": 12.854}, "sites": [["Ba", "2a", 0, 0, 0], ["Ba", "4i", 0, 0, 0.2972], ["Au", "4h", 0, 0.2241, 0.5], ["Al", "2d", 0.5, 0, 0.5], ["Al", "8l", 0, 0.302, 0.1083], ["Al", "8l", 0, 0.3095, 0.314]], "relaxed_in": "r²SCAN", "before_relaxation": {"source": "a guess, made by putting other elements into a known structure and scaling its cell", "space_group": "Immm", "cell": {"a": 4.691, "b": 10.38, "c": 13.487}, "sites": [["Ba", "2a", 0, 0, 0], ["Ba", "4i", 0, 0, 0.2954], ["Au", "4h", 0, 0.1814, 0.5], ["Al", "2d", 0.5, 0, 0.5], ["Al", "8l", 0, 0.2822, 0.1415], ["Al", "8l", 0, 0.3657, 0.3449]]}}, "values": {"formation_energy_eV_per_atom": -0.339, "energy_above_hull_meV_per_atom": 104, "cohesive_energy_eV_per_atom": 3.57, "band_gap_eV": 0.0, "states_at_fermi_level_per_eV_per_atom": 0.27, "unenhanced_sommerfeld_coefficient_mJ_per_K2_per_mol_of_atoms": 0.64, "density_g_per_cm3": 5.11, "volume_Å3_per_atom": 24.32, "magnetic_order": "none", "formation_energy_with_spin_orbit_eV_per_atom": -0.35, "band_gap_with_spin_orbit_eV": 0.0, "states_at_fermi_level_with_spin_orbit_per_eV_per_atom": 0.26, "dimensions_of_bonding": 3, "is_polar": false, "nearest_neighbours_Å": {"Au–Al": 2.6, "Al–Al": 2.65, "Ba–Al": 3.42, "Ba–Ba": 3.82}, "neighbours": {"Ba1": "4 Ba (2 at 3.82 and 2 at 4.41 Å), 12 Al (4 at 3.88 and 8 at 3.98 Å) and 4 Au at 3.98 Å", "Ba2": "12 Al at 3.42 to 3.72 Å, 2 Au at 3.75 Å and 1 Ba at 3.82 Å", "Au": "6 Al (2 at 2.60 and 4 at 2.63 Å) and 4 Ba (2 at 3.75 and 2 at 3.98 Å) [2 more Al at 3.48 Å]", "Al1": "4 Al at 2.76 Å and 4 Ba at 3.42 Å", "Al2": "2 Au at 2.63 Å, 5 Al at 2.65 to 2.78 Å and 3 Ba (2 at 3.46 and 1 at 3.88 Å)", "Al3": "1 Au at 2.60 Å, 5 Al (1 at 2.65, 2 at 2.77 and 2 at 3.10 Å) and 5 Ba (2 at 3.48, 1 at 3.72 and 2 at 3.98 Å)"}, "lowest_mixture_of_other_formulas": [{"formula": "Ba2AuAl7", "space_group": "P4mm", "share_of_atoms": 0.714, "formation_energy_eV_per_atom": -0.391, "structure_is_by_analogy": true}, {"formula": "BaAuAl3", "space_group": "I4mm", "share_of_atoms": 0.179, "formation_energy_eV_per_atom": -0.497, "structure_is_by_analogy": true}, {"formula": "BaAuAl", "space_group": "P2_13", "share_of_atoms": 0.107, "formation_energy_eV_per_atom": -0.702, "structure_is_from": "OQMD"}], "energy_above_that_mixture_meV_per_atom": 104}, "notes_on_the_results": {"notes": ["DFT reaches this structure both by itself and after a learned potential has taken the relaxation's first steps. No distortion of lower symmetry was looked for, except any that an order of spins or orbitals brings, so the crystal may be unstable against one.", "The crystal's relaxation moved far from the starting structure.", "No moments survive from a start with parallel spins."]}, "run_times": {"relaxation_and_ground_state": ["The learned potential PET-MAD, first guess at the structure, which DFT may not use (14 atoms): 13 s on 4 vCPUs (AMD EPYC).", "Our DFT code, r²SCAN single point, 4 runs (14 atoms): from 10 s (96 k-points, light settings) to 20 s (96 k-points, spin-polarised, light settings) on 4 vCPUs (AMD EPYC), summing to 61 s.", "Our DFT code, r²SCAN single point (14 atoms, 288 k-points): 10 s on 16 vCPUs (AMD EPYC).", "Our DFT code, r²SCAN relaxation, 4 runs (14 atoms): from 7 s (48 k-points, 3 steps) to 17 s (288 k-points, 4 steps) on 16 vCPUs (AMD EPYC), summing to 49 s.", "Our DFT code, r²SCAN single point with band energies (14 atoms, 135 k-points, bands at 114 k-points): 12 s on 16 vCPUs (AMD EPYC).", "Our DFT code, r²SCAN single point with density of states (14 atoms, 81 k-points, 648-point k-mesh for the density of states): 11 s on 16 vCPUs (AMD EPYC).", "Our DFT code, r²SCAN+SOC single point with density of states (14 atoms, 81 k-points, 648-point k-mesh for the density of states): 45 s on 16 vCPUs (AMD EPYC).", "Together these used 39 vCPU-minutes."]}}